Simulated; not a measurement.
{"formula": "CaMg3Al2", "space_group": "C2/m", "property": "electric field gradients and quadrupole couplings", "method": {"name": "r²SCAN", "program": "dft", "known_error": "In our tests on 74 crystals, 83 quadrupole couplings of various elements lay typically 10% from the measured ones, and within 25% four times in five, though small ones can be far off."}, "notes": ["The gradients are for atoms at rest. Vzz is the tensor's principal value of largest size. A coupling is the size of eQVzz/h, for the isotope's tabulated quadrupole moment Q (Stone, IAEA, INDC(NDS)-0833, 2021). A site's number counts its element's sites in the structure's order."], "caution": "Some of these results are doubtful; see the notes after them.", "structure": {"cell": {"a": 16.824, "b": 4.674, "c": 7.421, "beta": 109.06}, "sites": [["Ca", "4i", 0.1157, 0, 0.1826], ["Mg", "4i", 0.0721, 0, 0.7027], ["Mg", "4i", 0.3038, 0, 0.0763], ["Mg", "4i", 0.3799, 0, 0.5013], ["Al", "4i", 0.2358, 0, 0.6489], ["Al", "4i", 0.4796, 0, 0.1562]], "relaxed_in": "r²SCAN", "starting_structure": "a calculated one from the Alexandria database"}, "values": {"sites": {"Ca": {"Vzz_1e21_V_per_m2": 0.73, "asymmetry": 0.03, "isotope": "43Ca", "quadrupole_coupling_size_MHz": 0.718, "highest_NQR_line_MHz": 0.154}, "Mg1": {"Vzz_1e21_V_per_m2": 1.52, "asymmetry": 0.05, "isotope": "25Mg", "quadrupole_coupling_size_MHz": 7.31, "highest_NQR_line_MHz": 2.19}, "Mg2": {"Vzz_1e21_V_per_m2": -0.73, "asymmetry": 0.23, "isotope": "25Mg", "quadrupole_coupling_size_MHz": 3.52, "highest_NQR_line_MHz": 1.04}, "Mg3": {"Vzz_1e21_V_per_m2": -0.71, "asymmetry": 0.91, "isotope": "25Mg", "quadrupole_coupling_size_MHz": 3.43, "highest_NQR_line_MHz": 0.919}, "Al1": {"Vzz_1e21_V_per_m2": -1.81, "asymmetry": 0.38, "Vzz_axis": "at 35° to its shortest bond (to Mg)", "isotope": "27Al", "quadrupole_coupling_size_MHz": 6.42, "highest_NQR_line_MHz": 1.88}, "Al2": {"Vzz_1e21_V_per_m2": 0.7, "asymmetry": 0.17, "Vzz_axis": "along c", "isotope": "27Al", "quadrupole_coupling_size_MHz": 2.49, "highest_NQR_line_MHz": 0.743}}}, "ground_state": {"method": "r²SCAN", "program": "dft", "energy_above_hull_meV_per_atom": 100, "magnetic_order": "none"}, "notes_on_the_results": {"notes": ["By Löwdin's projections, Al1's p orbital along the axis of Vzz holds 1.15 electrons, and the two across it 0.97 each on average; Al2's p orbital along the axis of Vzz holds 0.98 electrons, and the two across it 1.13 each on average. These counts move charge from anions to cations, so they compare only between sites with like neighbours, and to about 0.03 electron. In our tests an imbalance of under 0.2 electron followed the gradient poorly.", "At Ca, Mg1, Mg2 and Mg3, a coarser mesh of k-points may change the gradient by up to a quarter, or by 0.04 × 10²¹ V/m² where it is small.", "Where the asymmetry is near 1, Vzz's sign and axis say little."]}, "run_times": {"this_property": ["r²SCAN single point with electric field gradients, 2 runs (12 atoms): 13 s (405 k-points) and 24 s (768 k-points) on 16 vCPUs (Intel Xeon).", "r²SCAN single point (12 atoms, 405 k-points): 7 s on 16 vCPUs (AMD EPYC).", "Together these used 12 vCPU-minutes."]}}